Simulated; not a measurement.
{"subject": "2H-MoSe₂ with P on 1.56% of the Se sites (5.0×10²⁰ cm⁻³)", "series": ["Dopants on 1.56% of the Se sites of 2H-MoSe₂ (5.0×10²⁰ cm⁻³)", "P on Se in 2H-MoSe₂"], "host": {"name": "2H-MoSe₂", "space_group": "P6_3/mmc", "conventional_vectors_ang": {"a": [3.305, 0.0, 0.0], "b": [-1.653, 2.863, 0.0], "c": [0.0, 0.0, 13.093]}, "about": "Its lattice was relaxed beforehand in our DFT code, with r²SCAN+rVV10. It's the bulk layered crystal, and not a monolayer. Where the cell has several layers, only one holds a dopant.", "conduction_edge_at": "0.54 of the way from Γ to K", "valence_edge_at": "Γ"}, "cell": {"about": "One neutral dopant in a periodic cell with the undoped lattice, so the dopants form an ordered array, all of them substitutional, with no pairs, clusters or compensating defects. It doesn't show whether so much can be dissolved, or how much of it would be active in a real sample. In particular, one neutral dopant can't form a negative DX centre by taking another's electron.", "formula": "Mo32Se63P", "nearest_dopants_apart_ang": 13.1, "vectors_ang": [[0.0, 0.0, -13.093], [6.611, -11.45, 0.0], [-13.221, 0.0, 0.0]]}, "structure": {"method": "r²SCAN+rVV10 in VASP 6.6.1 (our patched build), on a k-mesh of 3×3×3, through Γ, with our own optimiser. PBEsol first relaxed 6 starts with no symmetry in a cell of 72 atoms: the dopant on its site, with its neighbours moved out or in, with a bond broken in either of two ways, and shaken. r²SCAN+rVV10 then relaxed the lowest few there, each with the symmetry that it nearly had, and the best once more with no symmetry and a bond stretched. The lowest, and up to three others that might be lower at this concentration, were then relaxed in this cell. A form with less symmetry is taken only if it's lower by about 0.03 eV. In r²SCAN+rVV10, a dopant whose valence differs from the replaced atom's began with a moment, and unless one is given lost it, or was lower without it. A hybrid's own relaxation, which wasn't run, might trap a carrier that this leaves free.", "site": "Se site, beside 3 Mo", "point_group": "3m", "keeps_the_site's_symmetry": true, "dopant's_move_ang": 0.14, "bonds_ang": ["Mo 2.418", "Mo 2.418", "Mo 2.418"], "the_replaced_atom's_bonds_ang": ["Mo 2.530", "Mo 2.530", "Mo 2.530"], "atoms_near_the_dopant_ang": ["P 0.000 0.000 0.000", "Mo 1.628 -0.940 1.520", "Mo -1.628 -0.940 1.520", "Mo 0.000 1.880 1.520", "Se 0.000 0.000 3.213", "Se -3.287 0.001 -0.143", "Se 3.287 0.001 -0.143", "Se 1.642 -2.847 -0.143", "Se -1.642 -2.847 -0.143", "Se -1.644 2.846 -0.143", "Se 1.644 2.846 -0.143", "Se 1.648 -0.951 -3.346", "Se -1.648 -0.951 -3.346", "Se 0.000 1.903 -3.346", "Mo 0.000 -3.825 1.508", "Mo -3.312 1.912 1.508", "Mo 3.313 1.912 1.508"]}, "lattice_strain": {"method": "r²SCAN+rVV10 in VASP 6.6.1 (our patched build): the doped cell's stress, less the undoped cell's and corrected for the plane waves' cutoff and the forces left on its atoms, over the host's stiffness. This is the strain that would free the cell, to first order, averaged over the dopant's orientations. It includes the free carriers' own effect. The bands below are at the undoped lattice, and the gap's further change is the undoped host's under this strain, in r²SCAN+rVV10.", "known_error": "Against measured lattices, for 17 dopants in Si, Ge, diamond, GaAs, GaSb and two oxides, the median error in the strain over the dopants' density was 0.25 Å³, or 9%, with every sign right, which passed our check. In those oxides, Nb's in SrTiO₃ was 1% too large, and Sn's in In₂O₃ 37% too small. It has no layered host. ", "mean_linear_strain_percent": -0.155, "by_axis_percent": {"across c": 0.081, "along c": -0.626}, "linear_strain_over_the_dopants'_density_ang3": -3.07, "gap's_further_change_eV": -0.033}, "bands": {"method": "Each method is a self-consistent run in VASP 6.6.1 (our patched build) on the structure above, with a Gaussian smearing of 0.08 eV and no spin–orbit coupling. Our own script unfolds its orbitals by projecting them on the host's Bloch states. A doped cell's band edge is where most of the weight of the host's edge state has gone, so the dopant's own states may lie in the gap beyond it. Where the dopant splits degenerate states, an edge or valley is the mean of those that fold onto one k-point of the cell. Changes are from the same cell with no dopant, and an edge's own shift is against the mean potential at the cores of the host's atoms beyond the dopant's neighbours. A share on an atom is that of the weight within all the atoms' spheres. Carriers count as free where over half of their orbital (or 35%, if that gives a whole number of them) lies on the host's few states nearest the edge, or nearly all on its nearest dozen, and the edge itself holds some. Two filled orbitals that share one such state evenly count as one. The plane waves reach 330 eV, with the PAW files Mo_sv, P_GW and Se_GW. The undoped host's Fermi surface for that many carriers comes from fine k-meshes of its primitive cell, in the same method, at 0 K, and gives the rigid bands' values. The unfolded band's shift and slope at 2 pairs of k-points then give the values with the dopant, and those with the same carriers in a uniform background in its place. Those points lie away from the array's Bragg planes, on HSE06's surface for the nearest of 0.5, 1, 2 or 3 carriers in the cell. An ordered array also slows an orbital just by mixing in the host's states that it folds nearby, as a random alloy wouldn't. So the slope is divided by that which the same mixture of up to 14 of the nearest would have in the rigid bands. The Fermi level and the edges keep the array's repulsion between those states, except among nearly level ones, whose mean is taken. The optical mass is ne²/ε₀ωp², with ωp unscreened, so a measured plasma edge lies lower by about √ε∞. It has no enhancement by phonons. None of these functionals has the carriers' dynamical screening, which narrows a real doped crystal's gap, and only the hybrid has part of their exchange.", "known_error": "The masses missed our check against measured plasma energies: for 10 pairs of host and dopant, HSE06's median error was 32%, and the meta-GGAs' 19 to 34%. In HSE06, Mo in In₂O₃ got no mass, and counts as a miss. P in Ge was within 1%, Sn in In₂O₃ about 10% too light, C in GaAs 45% too heavy, and Nb in SrTiO₃ 65% too light. Two labs' masses for Al in ZnO themselves differ by a factor of 1.8. The rise of the absorption edge, or of the Fermi level over the valence edge, missed our check: for 10 donors in oxides and GaN, HSE06's was always above the measured one, by a median of 0.24 eV, or 82%, and the meta-GGAs' by 0.23 to 0.29 eV. It had the right order in 39 of the 41 pairs of one lab's samples that differ by over 0.05 eV. The gap's narrowing by carriers missed our check: for Si in β-Ga₂O₃ and Zn in GaAs, HSE06 gave only about 12% of that inferred from measurements, and the meta-GGAs about 5%. In our tests on F in ZnO and Al in Si, a cutoff of 620 eV with finer grids moved the meta-GGAs' change of gap, Fermi level and mass by at most 1%. For Al in 54 atoms of Si, a finer k-mesh moved HSE06's by 3%, 1% and under 1%. The array's shape matters. For 147 dopants in two shapes of cell, scaled to one concentration, r²SCAN's change of gap differed by a median of 0.012 eV (28% of it), and for one in ten by over 0.04 eV, or more than its own size. Between two shapes of cell, for 120 donors and acceptors in r²SCAN, the dopant's effect on the Fermi level differed by a median of 0.006 eV (2% of its depth), and for one in ten by over 0.04 eV (9%). Its effect on the mass differed by under 4% of the mass for nine in ten. ", "r²SCAN, a meta-GGA": {"k_mesh": "4×4×4, shifted off Γ", "spin": "It was started with a moment, and the array's moments are all parallel. An edge's level is the two spins' mean.", "outcome": "Each dopant gives 1 free hole to the host's valence band, or 5.0×10²⁰ cm⁻³.", "undoped_gap_eV": 0.998, "gap_change_eV": -0.061, "conduction_edge": {"shift_eV": 0.022, "weight_kept_percent": 99, "on_the_dopant_percent": 0.2, "minority_spin_over_majority_eV": 0.002}, "valence_edge": {"shift_eV": 0.082, "weight_kept_percent": 90, "on_the_dopant_percent": 3.8, "split_in_the_minority_spin_between": [{"shift_eV": -0.496, "weight_percent": 9}, {"shift_eV": 0.091, "weight_percent": 90}], "minority_spin_over_majority_eV": 0.017}, "next_valleys": [{"band": "conduction", "at": "0.25 of the way from K to H", "from_the_edge_when_undoped_eV": 0.179, "change_eV": -0.015}, {"band": "valence", "at": "K", "from_the_edge_when_undoped_eV": 0.323, "change_eV": 0.029}], "free_holes": {"with_the_dopant": {"fermi_level_below_the_valence_edge_eV": 0.178, "fermi_level_below_the_conduction_edge_eV": 1.115, "optical_mass_in_electron_masses": 1.15, "unscreened_plasma_energy_eV": 0.778}, "undoped_in_a_uniform_background": {"gap_change_eV": 0.007, "fermi_level_below_the_valence_edge_eV": 0.239, "optical_mass_in_electron_masses": 0.961, "unscreened_plasma_energy_eV": 0.851}, "undoped_with_rigid_bands": {"fermi_level_below_the_valence_edge_eV": 0.24, "optical_mass_in_electron_masses": 0.957, "optical_mass_by_axis": {"across c": 0.868}, "unscreened_plasma_energy_eV": 0.853, "states_at_the_fermi_level_per_eV_cm3": 3.3e+21}, "rigid_bands'_change_with_spin_orbit_coupling": {"fermi_level's_depth_eV": 0.002, "optical_mass_percent": 0}}, "band_at_the_fermi_surface": {"slope_over_the_undoped_band's": 0.84, "at_each_pair_of_k_points": [0.84, 0.84], "with_only_the_seven_nearest_put_down_to_the_array": 0.76, "with_the_array's_own_slowing": 0.55, "weight_kept_percent": 58, "on_the_dopant_percent": 9.2, "mostly_in_its_shell": "p", "on_the_replaced_atom_when_undoped_percent": 0.5}, "notes": ["The mass with the dopant is rough, and may change much with the cell, since the band keeps only 55% of its weight at the sampled k-points."]}, "TASK, a meta-GGA made for band gaps": {"k_mesh": "4×4×4, shifted off Γ", "spin": "It was started with a moment, and the array's moments are all parallel. An edge's level is the two spins' mean.", "outcome": "Each dopant gives 1 free hole to the host's valence band, or 5.0×10²⁰ cm⁻³.", "undoped_gap_eV": 1.223, "gap_change_eV": -0.071, "conduction_edge": {"shift_eV": 0.02, "weight_kept_percent": 98, "on_the_dopant_percent": 0.2, "minority_spin_over_majority_eV": 0.002}, "valence_edge": {"shift_eV": 0.092, "weight_kept_percent": 90, "on_the_dopant_percent": 4.0, "split_in_the_minority_spin_between": [{"shift_eV": -0.518, "weight_percent": 10}, {"shift_eV": 0.099, "weight_percent": 90}], "minority_spin_over_majority_eV": 0.014}, "next_valleys": [{"band": "conduction", "at": "0.25 of the way from K to H", "from_the_edge_when_undoped_eV": 0.033, "change_eV": -0.013}, {"band": "valence", "at": "K", "from_the_edge_when_undoped_eV": 0.33, "change_eV": 0.031}], "free_holes": {"with_the_dopant": {"fermi_level_below_the_valence_edge_eV": 0.186, "fermi_level_below_the_conduction_edge_eV": 1.337, "optical_mass_in_electron_masses": 1.09, "unscreened_plasma_energy_eV": 0.798}, "undoped_in_a_uniform_background": {"gap_change_eV": 0.005, "fermi_level_below_the_valence_edge_eV": 0.253, "optical_mass_in_electron_masses": 0.913, "unscreened_plasma_energy_eV": 0.873}, "undoped_with_rigid_bands": {"fermi_level_below_the_valence_edge_eV": 0.254, "optical_mass_in_electron_masses": 0.91, "optical_mass_by_axis": {"across c": 0.832, "along c": 1.12}, "unscreened_plasma_energy_eV": 0.874, "states_at_the_fermi_level_per_eV_cm3": 3.1e+21}}, "band_at_the_fermi_surface": {"slope_over_the_undoped_band's": 0.83, "at_each_pair_of_k_points": [0.84, 0.83], "with_only_the_seven_nearest_put_down_to_the_array": 0.75, "with_the_array's_own_slowing": 0.54, "weight_kept_percent": 57, "on_the_dopant_percent": 9.6, "mostly_in_its_shell": "p", "on_the_replaced_atom_when_undoped_percent": 0.5}, "notes": ["The mass with the dopant is rough, and may change much with the cell, since the band keeps only 55% of its weight at the sampled k-points."]}, "LAK, a meta-GGA made for gaps and bonding": {"k_mesh": "4×4×4, shifted off Γ", "spin": "It was started with a moment, and the array's moments are all parallel. An edge's level is the two spins' mean.", "outcome": "Each dopant gives 1 free hole to the host's valence band, or 5.0×10²⁰ cm⁻³.", "undoped_gap_eV": 1.063, "gap_change_eV": -0.063, "conduction_edge": {"shift_eV": 0.023, "weight_kept_percent": 99, "on_the_dopant_percent": 0.2, "minority_spin_over_majority_eV": 0.004}, "valence_edge": {"shift_eV": 0.086, "weight_kept_percent": 90, "on_the_dopant_percent": 3.6, "split_in_the_minority_spin_between": [{"shift_eV": -0.507, "weight_percent": 9}, {"shift_eV": 0.104, "weight_percent": 90}], "minority_spin_over_majority_eV": 0.037}, "next_valleys": [{"band": "conduction", "at": "0.25 of the way from K to H", "from_the_edge_when_undoped_eV": 0.172, "change_eV": -0.013}, {"band": "valence", "at": "K", "from_the_edge_when_undoped_eV": 0.315, "change_eV": 0.033}], "free_holes": {"with_the_dopant": {"fermi_level_below_the_valence_edge_eV": 0.183, "fermi_level_below_the_conduction_edge_eV": 1.182, "optical_mass_in_electron_masses": 1.12, "unscreened_plasma_energy_eV": 0.787}, "undoped_in_a_uniform_background": {"gap_change_eV": 0.002, "fermi_level_below_the_valence_edge_eV": 0.243, "optical_mass_in_electron_masses": 0.949, "unscreened_plasma_energy_eV": 0.856}, "undoped_with_rigid_bands": {"fermi_level_below_the_valence_edge_eV": 0.244, "optical_mass_in_electron_masses": 0.948, "optical_mass_by_axis": {"across c": 0.871, "along c": 1.15}, "unscreened_plasma_energy_eV": 0.857, "states_at_the_fermi_level_per_eV_cm3": 3.2e+21}}, "band_at_the_fermi_surface": {"slope_over_the_undoped_band's": 0.85, "at_each_pair_of_k_points": [0.86, 0.85], "with_only_the_seven_nearest_put_down_to_the_array": 0.78, "with_the_array's_own_slowing": 0.58, "weight_kept_percent": 61, "on_the_dopant_percent": 8.5, "mostly_in_its_shell": "p", "on_the_replaced_atom_when_undoped_percent": 0.5}, "notes": ["The mass with the dopant is rough, and may change much with the cell, since the band keeps only 55% of its weight at the sampled k-points."]}, "no_result": {"HSE06": "It wasn't run in this cell."}}, "run_times": ["PBEsol relaxation of a doped cell in VASP, 7 runs (72 atoms): 405 to 2,273 s each on 8 vCPUs (AMD EPYC).", "r²SCAN+rVV10 relaxation of a doped cell in VASP, 4 runs (72 to 96 atoms): 1,479 to 6,747 s each on 32 vCPUs (AMD EPYC, Intel Xeon).", "r²SCAN bands of the doped cell in VASP, 2 runs (96 atoms): 1,602 to 3,036 s each on 32 vCPUs (AMD EPYC, Intel Xeon).", "r²SCAN+rVV10 stress of the doped cell in VASP (96 atoms): 5,301 s on 32 vCPUs (AMD EPYC).", "r²SCAN+rVV10 stress of the undoped cell in VASP (96 atoms): 1,075 s on 32 vCPUs (Intel Xeon).", "r²SCAN bands of the undoped cell in VASP (96 atoms): 1,536 s on 32 vCPUs (Intel Xeon).", "r²SCAN bands of the undoped cell with carriers in a uniform background in VASP (96 atoms): 1,561 s on 32 vCPUs (AMD EPYC).", "TASK bands of the doped cell in VASP (96 atoms): 3,041 s on 32 vCPUs (Intel Xeon).", "TASK bands of the undoped cell in VASP (96 atoms): 1,560 s on 32 vCPUs (AMD EPYC).", "TASK bands of the undoped cell with carriers in a uniform background in VASP (96 atoms): 1,196 s on 32 vCPUs (AMD EPYC).", "LAK bands of the doped cell in VASP (96 atoms): 3,912 s on 32 vCPUs (AMD EPYC).", "LAK bands of the undoped cell in VASP (96 atoms): 1,553 s on 32 vCPUs (AMD EPYC).", "LAK bands of the undoped cell with carriers in a uniform background in VASP (96 atoms): 1,400 s on 32 vCPUs (Intel Xeon)."]}